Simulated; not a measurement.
{"formula": "Zn2TeSe", "space_group": "I-42d", "property": "point defect", "of": {"defect": "Dy on Zn's site"}, "method": {"name": "HSE06 supercell at one k-point, with the atoms held where r²SCAN+rVV10 left them after a search in PBEsol, and corrected for its size, with the 4f electrons of Dy held in the core, as many as Dy³⁺ has", "program": "VASP 6.6.1, with our DFT code for the band gap and the permittivities, and pydefect 0.10.1 for the correction", "known_error": "This sort of defect wasn't checked systematically, but donors' levels deeper than 0.1 eV were 0.3 eV from measured ones on average, and anion vacancies' 0.5 eV; any level at which the 4f shell of Dy gains or loses an electron is missing, and so is any charge that needs one."}, "notes": ["Charges from +1 to −3 were calculated, in a supercell of 48 atoms whose images lie 11.0 Å apart. There, at one mean-value k-point, away from Γ, VASP relaxed 17 defect structures with PBEsol, and then, with r²SCAN+rVV10, the best at each charge that the defect held. A relaxation stops, often at its first step in the second functional, once it is predicted to gain under 4 meV more in the first or 8 meV in the second, and that gain is counted. One that runs out of steps may have up to 50 meV left. The size correction (after Kumagai and Oba) uses a static permittivity of 10.0.", "The 4f electrons of Dy are held in the core, so any band edge, level or trapping that they would bring is left out.", "Only the nearest neighbours are listed, so longer bonds may be left out.", "A shallow level's depth isn't the hybrid's own, since the model takes its mass and permittivity from the study in r²SCAN.", "The remaining notes are on the crystal's structure and ground state.", "The gap in r²SCAN+rVV10 is typically 20 to 30% too narrow, by our tests.", "With spin–orbit coupling a gap in r²SCAN+rVV10 is usually too narrow, so it needn't be nearer the real one than the gap without."], "values": {"host_band_gap_eV": 2.28, "stable_charges": [1, 0], "transition_levels": [{"charges": "+1/0", "above_valence_band_eV": 2.27, "below_conduction_band_eV": 0.02, "kind": "shallow donor"}]}, "structure": {"cell": {"a": 5.861, "c": 11.712}, "sites": [["Zn", "8d", 0.274, 0.25, 0.125], ["Te", "4a", 0, 0, 0], ["Se", "4b", 0, 0, 0.5]], "relaxed_in": "r²SCAN+rVV10", "starting_structure": "a calculated one from the Alexandria database"}, "ground_state": {"method": "r²SCAN+rVV10", "program": "our DFT code", "energy_above_hull_meV_per_atom": 14, "magnetic_order": "none"}, "notes_on_the_results": {"notes": ["VASP then ran HSE06 on three of the defect's structures and on the perfect cell, with the atoms held. Those are the states that were stable in r²SCAN or might become so, and the hybrid hasn't tested any other charge. The valence-band top is the perfect cell's highest level, moved by r²SCAN's step from its k-point to the true top, and the gap of 2.3 eV is HSE06's by our DFT code. These values leave out spin–orbit coupling, which narrows the ground state's gap by 0.19 eV.", "As the Fermi level rises through the gap, the defect's charge goes from +1 to 0. (+1/0) is shallow: no deeper state of its electron was found, and a hydrogen-like model with a calculated band mass of 0.13 free-electron masses binds it by roughly 0.018 eV. No negative state was found to be stable in the gap (though the crossing (+1/−1) lies only 0.05 eV inside the conduction band).", "Counting from the valence-band top, the study from r²SCAN+rVV10's energies, in the same gap, has (+1/−1) at 2.17 eV.", "At a charge of +1, it has 2 Se at 2.69 Å and 2 Te at 2.90 Å, where Zn had 2 Se at 2.46 Å and 2 Te at 2.62 Å.", "The remaining notes are on the crystal's structure and ground state.", "An estimate puts this formula's other structure higher. It rests on a stored DFT result in our DFT code's r²SCAN, shifted by a fit to the scale of our DFT code's r²SCAN+rVV10. Only the shift depends on a structure that a learned potential relaxed."]}, "run_times": {"this_property": ["Our DFT code, r²SCAN single point, 2 runs (8 atoms): 8 s (75 k-points) and 12 s (200 k-points) on 4 vCPUs (AMD EPYC).", "Our DFT code, r²SCAN single point with band energies, 3 runs (8 atoms): from 9 s (75 k-points, bands at 13 k-points) to 35 s (75 k-points, bands at 49 k-points) on 4 vCPUs, summing to 61 s.", "Our DFT code, HSE06 single point with band energies (8 atoms, 75 k-points, bands at 1 k-point): 37 s on 16 vCPUs (AMD EPYC).", "Our DFT code, r²SCAN DFPT Γ-point phonons, permittivity and Born charges with their ground state (8 atoms, 75 k-points, 7×7×7 k-mesh for the density and further k-points of its own for the field's response): 44 s on 16 vCPUs (AMD EPYC).", "pydefect, finite-size charge corrections, 28 runs: 2 to 3 s each on 4 vCPUs, summing to 61 s.", "Its runs, timed or not, include those on the perfect crystal, and the semilocal search for the defect's structures."]}}